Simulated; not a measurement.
{"formula": "Cs2ScF5", "space_group": "P4/mmm", "property": "refractive index and optical absorption", "method": {"name": "r²SCAN by independent particles, moved to HSE06's gap, without excitons, local fields, phonons or spin–orbit coupling", "program": "dft", "known_error": "In our tests on 54 crystals with direct gaps over 1.2 eV, it missed the refractive index measured below the gap by 3% on average, while Abbe numbers were about a quarter too high, and absorption near the edge was often only half the measured."}, "notes": ["The onsets rest on HSE06's gap, which is too narrow in such halides, and leave out excitons, which lower a real edge and so take back part of that error. In our tests on five, that gap lay from 1.5 eV under the measured edge of absorption to 0.3 above it.", "The remaining notes are on the crystal's structure and ground state.", "The gap of a halide in r²SCAN is typically 25 to 35% too narrow, by our tests."], "caution": "The crystal's structure or ground state is in some doubt; see the notes after the results.", "structure": {"cell": {"a": 6.68, "c": 4.124}, "sites": [["Cs", "2e", 0, 0.5, 0.5], ["Sc", "1a", 0, 0, 0], ["F", "1b", 0, 0, 0.5], ["F", "4j", 0.2112, 0.2112, 0]], "relaxed_in": "r²SCAN", "starting_structure": "a calculated one, made by putting other elements into a structure from the Materials Project or the Crystallography Open Database and relaxing it with the learned potential PET-OMat"}, "values": {"refractive_index_at_long_wavelengths": 1.45, "electronic_permittivity": 2.11, "refractive_index_at_589_nm": 1.46, "refractive_index_at_589_nm_by_polarisation": {"across c": 1.47, "along c": 1.45}, "birefringence_at_long_wavelengths": 0.014, "birefringence_at_589_nm": 0.015, "abbe_number": 78, "onset_of_direct_absorption_at_1_per_μm_eV": 8.59, "onset_above_band_gap_eV": 0.3, "onset_of_direct_absorption_at_10_per_μm_eV": 8.83, "direct_absorption_at_589_nm_per_μm": 0, "efficiency_of_an_ideal_solar_cell_0.5_μm_thick_by_direct_absorption_percent": 0.0}, "ground_state": {"method": "r²SCAN", "program": "dft", "energy_above_hull_meV_per_atom": 19, "magnetic_order": "none"}, "notes_on_the_results": {"notes": ["Every transition is moved up by 1.14 eV, which makes the least direct gap 8.41 eV, as in HSE06. The band gap in HSE06 is 8.30 eV, and without phonons nothing is absorbed between the two.", "The transition across r²SCAN's least direct gap, at M, is forbidden or nearly so: its Kane energy 2|p|²/m is under 0.01 eV. The first transition at that point whose mean Kane energy is 1 eV or more lies 0.51 eV higher.", "Some polarisation reaches 1 per μm at 8.57 eV, and at 8.70 eV all of them do, a spread of 0.13 eV. By axis, it is first reached at 8.57 eV across c and 8.70 eV along c.", "Up to 15 eV, the mean ε₂, smoothed by 0.1 eV, has peaks of 2.2 at 9.2 eV and 2.5 at 11.6 eV.", "The remaining notes are on the crystal's structure and ground state.", "The crystal lies 19 meV per atom above another structure of this formula, one built by analogy with a form of Cs₂BiF₅, in space group Pnma."]}, "run_times": {"this_property": ["HSE06 single point with band energies (8 atoms, 45 k-points, bands at 6 k-points): 9 s on 16 vCPUs (Intel Xeon).", "r²SCAN single point with independent-particle optics (8 atoms, 90 k-points, 45-point k-mesh for the optics, 78 bands, k·p interpolation between the k-points): 23 s on 4 vCPUs (AMD EPYC).", "r²SCAN single point with independent-particle optics (8 atoms, 90 k-points, 1 k-point for the optics, 30 empty bands): 6 s on 4 vCPUs (AMD EPYC).", "Together these used 4.3 vCPU-minutes."]}}